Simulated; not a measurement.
{"formula": "FeRu4Ir4", "space_group": "I4/mmm", "property": "Bader charges", "method": {"name": "r²SCAN, with Bader's analysis of the density", "program": "our DFT code", "known_error": "In our tests on over 100 crystals, our DFT code's and VASP's mean charges of an element differed by 0.01 e in the median, and by about 0.3 e at most, in perchlorates, where our DFT code's match a calculation with all the electrons."}, "notes": ["A Bader charge is not an oxidation state: in a salt it's usually smaller, and in an alloy it also counts how the atoms share the space.", "Our own script averages the atoms' charges, and gives any maximum of the density on a bond between two like atoms of a non-metal or metalloid to those atoms.", "Electrons between the atoms, as in an electride, count as an atom's unless the density has a maximum there.", "The values leave out spin–orbit coupling.", "The remaining notes are on the crystal's structure and ground state.", "r²SCAN puts the magnetic metals Cr, Fe and Co too low in energy beside many of their compounds, so one that has been made can seem unstable, most of all where that element is among its competing phases.", "r²SCAN can give a metal moments that are too large, or that the real one lacks, and can choose the wrong order."], "structure": {"cell": {"a": 8.064, "c": 3.795}, "sites": [["Fe", "2a", 0, 0, 0], ["Ru", "8i", 0.338, 0, 0], ["Ir", "8h", 0.3324, 0.3324, 0]], "relaxed_in": "r²SCAN", "starting_structure": "a calculated one from the Alexandria database"}, "values": {"mean_charges_e": {"Fe": 0.7, "Ru": 0.17, "Ir": -0.34}, "mean_basin_volumes_Å3": {"Fe": 9.7, "Ru": 13.0, "Ir": 15.4}}, "ground_state": {"method": "r²SCAN", "program": "our DFT code", "energy_above_hull_meV_per_atom": 83, "magnetic_order": "ferromagnetic"}, "run_times": {"this_property": ["Our DFT code, r²SCAN single point with Bader charges (9 atoms, 648 k-points, spin-polarised): 71 s on 4 vCPUs (AMD EPYC)."]}}